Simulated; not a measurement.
{"formula": "BaZn2As2", "space_group": "Pnma", "property": "relaxed structure and ground state", "method": {"name": "r²SCANh", "program": "dft", "in_general": "The crystal is relaxed with density functional theory in a plane-wave PAW code, using r²SCANh, a hybrid of r²SCAN with a tenth of exact exchange, with spin. DFT starts from a learned potential's guess (PET-MAD or PET-OMat) where that lies near the starting structure, and from the starting structure too where the guess goes far. A few collinear magnetic orders are tried wherever a moment survives, and the relaxation keeps the starting symmetry unless such an order lowers it. All this is at 0 K, for perfectly ordered crystals, without zero-point energy, spin–orbit coupling, a Hubbard U or long-range dispersion forces. Here r²SCAN relaxes each crystal first and searches its magnetic orders. r²SCANh then relaxes it again on a coarser k-mesh, and its energy is corrected to the usual mesh by the change that r²SCAN shows between the two. That leaves an error of about 2 meV per atom in an insulator, and up to 20 in a metal. Where both functionals give a crystal no moments and a gap of over 0.15 eV, and r²SCAN shows that the coarser mesh displaces its structure, that is corrected in the same way."}, "values": {"volume_Å3_per_atom": 23.14, "density_g_per_cm3": 6.0, "formation_energy_eV_per_atom": -0.873, "band_gap_eV": 0.95, "least_direct_gap_eV": 0.95, "magnetic_order": "none"}, "structure": {"cell": {"a": 10.029, "b": 4.248, "c": 10.862}, "sites": [["Ba", "4c", 0.2471, 0.25, 0.3264], ["Zn", "4c", 0.0481, 0.25, 0.6169], ["Zn", "4c", 0.0988, 0.25, 0.0505], ["As", "4c", 0.35, 0.25, 0.0399], ["As", "4c", 0.4791, 0.25, 0.6596]], "relaxed_in": "r²SCANh", "starting_structure": "a measured one from the Crystallography Open Database", "before_relaxation": {"space_group": "Pnma", "cell": {"a": 10.01, "b": 4.246, "c": 10.91}, "sites": [["Ba", "4c", 0.2465, 0.25, 0.3248], ["Zn", "4c", 0.0498, 0.25, 0.6154], ["Zn", "4c", 0.0964, 0.25, 0.05], ["As", "4c", 0.348, 0.25, 0.0386], ["As", "4c", 0.4792, 0.25, 0.6618]]}}, "measured": ["Measured at an unlisted temperature: a = 10.010 Å, b = 4.246 Å and c = 10.910 Å (Zeitschrift für Naturforschung B 33, 151, 1978; COD 7221354). The relaxed volume is 0.2% smaller. In the measured cell, the relaxed fractional coordinates put every atom within 0.03 Å of its measured place."], "notes_on_the_results": {"notes": ["Relaxed BaZn₂As₂: space group Pnma, 20 atoms in the primitive cell, 23.14 Å³ per atom, 6.00 g/cm³", "Neighbours: Ba has 7 As at 3.28 to 3.60 Å and 3 Zn (1 at 3.35 and 2 at 3.58 Å) [2 more As at 4.24 to 4.30 Å]. Zn1 has 4 As (2 at 2.50, 1 at 2.52 and 1 at 2.62 Å) [ZnAs₄, with angles of 95, 115 and 116°]. Zn2 has 4 As (1 at 2.52, 2 at 2.55 and 1 at 2.58 Å) and 2 Zn at 3.11 Å [ZnAs₄ tetrahedron, angles 106 to 115°]. As1 has 4 Zn (2 at 2.50, 1 at 2.52 and 1 at 2.62 Å) and 3 Ba (1 at 3.28 and 2 at 3.29 Å). As2 has 4 Zn (1 at 2.52, 2 at 2.55 and 1 at 2.58 Å) and 4 Ba (2 at 3.48 and 2 at 3.60 Å).", "Formation energy: −0.873 eV per atom, from bcc Ba (space group Im-3m), hcp Zn (space group P6_3/mmc) and grey As (space group R-3m).", "Magnetism: no moments.", "r²SCAN had relaxed the crystal to 23.16 Å³ per atom.", "Band gap (r²SCANh): 0.95 eV, direct, at Γ. On this structure r²SCAN's gap is 0.54 eV, and direct."]}, "run_times": {"this_calculation": ["r²SCAN single point, 5 runs (20 atoms): from 14 s (20 k-points) to 40 s (96 k-points) on 4 vCPUs, summing to 2.5 min.", "r²SCAN relaxation (20 atoms, 40 k-points, 5 steps): 40 s on 16 vCPUs (Intel Xeon).", "r²SCANh relaxation (20 atoms, 20 k-points, 4 steps): 4.8 min on 16 vCPUs (Intel Xeon).", "r²SCAN single point with band energies (20 atoms, 60 k-points, bands at 72 k-points): 25 s on 16 vCPUs (AMD EPYC).", "r²SCAN single point with band energies, 2 runs (20 atoms, 60 k-points): 24 s (bands at 6 k-points) and 27 s (bands at 9 k-points) on 4 vCPUs (AMD EPYC).", "r²SCANh single point (20 atoms, 32 k-points): 25 s on 32 vCPUs (Intel Xeon).", "Together these used 2.0 vCPU-hours."]}}